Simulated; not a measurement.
{"formula": "BaPt2BiSb", "space_group": "P2_1/m", "property": "electric field gradients and quadrupole couplings", "method": {"name": "r²SCAN+rVV10", "program": "dft", "known_error": "These runs use's own PAW data, which differ from the ground state's."}, "notes": ["Spin–orbit coupling is left out, which can move the gradients at and beside Pt, Bi and Sb. In our tests it moved some heavy elements' by next to nothing, and Bi's in Bi₂Se₃ by over half."], "caution": "Some of these results are doubtful; see the notes after them.", "values": {"sites": {"Ba": {"Vzz_1e21_V_per_m2": 4.09, "asymmetry": 0.14, "isotope": "137Ba", "quadrupole_coupling_size_MHz": 23.4, "highest_NQR_line_MHz": 11.7}, "Pt1": {"Vzz_1e21_V_per_m2": -7.52, "asymmetry": 0.31}, "Pt2": {"Vzz_1e21_V_per_m2": -7.11, "asymmetry": 0.82}, "Bi": {"Vzz_1e21_V_per_m2": -35.6, "asymmetry": 0.32, "Vzz_axis": "at 58° to its shortest bond (to Pt)", "isotope": "209Bi", "quadrupole_coupling_size_MHz": 363, "highest_NQR_line_MHz": 60.0}, "Sb": {"Vzz_1e21_V_per_m2": 3.0, "asymmetry": 0.86, "isotope": "121Sb", "quadrupole_coupling_size_MHz": 39.3, "highest_NQR_line_MHz": 10.6}}}, "structure": {"cell": {"a": 4.865, "b": 4.768, "c": 10.719, "beta": 91.56}, "sites": [["Ba", "2e", 0.244, 0.25, 0.2397], ["Pt", "2e", 0.2527, 0.25, 0.6379], ["Pt", "2e", 0.8073, 0.25, 0.0015], ["Bi", "2e", 0.7493, 0.25, 0.5008], ["Sb", "2e", 0.291, 0.25, 0.8849]], "relaxed_in": "r²SCAN+rVV10", "starting_structure": "a calculated one from the Open Quantum Materials Database"}, "ground_state": {"method": "r²SCAN+rVV10", "program": "dft", "energy_above_hull_meV_per_atom": 0, "magnetic_order": "none"}, "notes_on_the_results": {"notes": ["The gradients are for atoms at rest. Vzz is the tensor's principal value of largest size. A coupling is the size of eQVzz/h, for the isotope's tabulated quadrupole moment Q (Stone, IAEA, INDC(NDS)-0833, 2021, and for Bi arXiv:2503.19488). A site's number counts its element's sites in the structure's order.", "By Löwdin's projections in the DFT code, Bi's p orbital along the axis of Vzz holds 1.19 electrons, and the two across it 1.01 each on average. These counts move charge from anions to cations, so they compare only between sites with like neighbours, and to about 0.03 electron. In our tests an imbalance of under 0.2 electron followed the gradient poorly.", "The gradient at Pt1 and Pt2 is what is left of large parts that cancel.", "At Ba, Pt1, Pt2 and Sb, a coarser mesh of k-points may change the gradient by up to a quarter, or by 0.04 × 10²¹ V/m² where it is small.", "We haven't compared a gradient at Pt1 and Pt2 with measurement, so the known error doesn't cover it.", "Where the asymmetry is near 1, Vzz's sign and axis say little."]}, "run_times": {"this_property": ["r²SCAN+rVV10 single point with electric field gradients (10 atoms, 1,584 k-points): 5.9 min on 16 vCPUs (Intel Xeon).", "r²SCAN+rVV10 single point with electric field gradients on a coarser k-mesh as a check (10 atoms, 770 k-points): 2.3 min on 4 vCPUs (Intel Xeon).", "r²SCAN+rVV10 single point (10 atoms, 360 k-points): 21 s on 16 vCPUs (AMD EPYC).", "Together these used 1.8 vCPU-hours."]}}